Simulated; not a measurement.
{"formula": "ScAgZn", "space_group": "P6_3/mmc", "property": "relaxed structure and formation energy", "method": {"name": "r²SCAN", "program": "dft", "known_error": "On alloys and other crystals with few anions or none in our tests, it missed measured formation enthalpies by 0.05 eV per atom and volumes by 1.5% on average. Its competing phases and elements may have used any of our builds. Put on one zero, their energies agreed within 0.13 meV per atom in nine of ten, but about one magnetic run in fifty ended in another state."}, "notes": ["A learned potential took the relaxation's first steps, and DFT finished it. No distortion of lower symmetry was looked for, except any that an order of spins or orbitals brings, so the crystal may be unstable against one.", "The hull is built from a list of measured and predicted phases of these elements, in the same method. Most of those were relaxed by a learned potential and then loosely by DFT, which in a few left the potential's cell as it was.", "In our tests the cohesive energies of 22 transition metals missed by 0.4 eV per atom on average, and a compound carries its elements' errors in proportion.", "The states at the Fermi level are averaged over about 0.1 eV.", "The formation energy is relative to hcp Sc (ferromagnetic in r²SCAN, unlike the real metal; the moments lower that metal by about 40 meV per Sc atom), fcc Ag and hcp Zn.", "Our list of phases has no other structure of this formula, so none was compared."], "values": {"formation_energy_eV_per_atom": -0.287, "energy_above_hull_meV_per_atom": 63, "cohesive_energy_eV_per_atom": 3.08, "band_gap_eV": 0.0, "states_at_fermi_level_per_eV_per_atom": 0.52, "unenhanced_sommerfeld_coefficient_mJ_per_K2_per_mol_of_atoms": 1.22, "density_g_per_cm3": 6.69, "volume_Å3_per_atom": 18.06, "magnetic_order": "none", "dimensions_of_bonding": 3, "is_polar": false, "nearest_neighbours_Å": {"Ag–Zn": 2.6, "Sc–Ag": 3.02}, "neighbours": {"Sc": "6 Ag at 3.02 Å, 6 Zn at 3.02 Å and 2 Sc at 3.09 Å", "Ag": "5 Zn (3 at 2.60 and 2 at 3.09 Å) and 6 Sc at 3.02 Å", "Zn": "5 Ag (3 at 2.60 and 2 at 3.09 Å) and 6 Sc at 3.02 Å"}, "lowest_mixture_of_other_formulas": [{"formula": "ScAg2", "space_group": "I4/mmm", "share_of_atoms": 0.5, "formation_energy_eV_per_atom": -0.292, "structure_is_from": "the Materials Project"}, {"formula": "ScZn2", "space_group": "P6/mmm", "share_of_atoms": 0.5, "formation_energy_eV_per_atom": -0.407, "structure_is_by_analogy": true}], "energy_above_that_mixture_meV_per_atom": 63}, "structure": {"cell": {"a": 4.5, "c": 6.177}, "sites": [["Sc", "2a", 0, 0, 0], ["Ag", "2c", "1/3", "2/3", 0.25], ["Zn", "2d", "1/3", "2/3", 0.75]], "relaxed_in": "r²SCAN", "before_relaxation": {"source": "a calculated one from the Alexandria database", "space_group": "P6_3/mmc", "cell": {"a": 4.567, "c": 6.106}, "sites": [["Sc", "2a", 0, 0, 0], ["Ag", "2c", "1/3", "2/3", 0.25], ["Zn", "2d", "1/3", "2/3", 0.75]]}}, "notes_on_the_results": {"notes": ["No lower state came from starting with parallel or opposed spins."]}, "run_times": {"relaxation_and_ground_state": ["The learned potential PET-MAD, first guess at the structure, which DFT may not use (6 atoms): 17 s on 4 vCPUs (AMD EPYC).", "r²SCAN single point, 8 runs: from 6 s (6 atoms, 384 k-points, light settings) to 23 s (12 atoms, 192 k-points, spin-polarised, light settings) on 4 vCPUs (AMD EPYC), summing to 84 s.", "r²SCAN single point, 3 runs (12 atoms, 192 k-points, spin-polarised, light settings): 9 to 15 s each on 16 vCPUs (AMD EPYC), summing to 36 s.", "r²SCAN relaxation (6 atoms, 486 k-points, 6 steps): 14 s on 4 vCPUs (AMD EPYC).", "r²SCAN relaxation (6 atoms, 968 k-points, 5 steps): 9 s on 16 vCPUs (AMD EPYC).", "r²SCAN single point with band energies (6 atoms, 567 k-points, bands at 182 k-points): 12 s on 4 vCPUs (AMD EPYC).", "Together these used 20 vCPU-minutes."]}}